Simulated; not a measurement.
{"series": "Crystals of Cu4 with 4 ligands bound by 2 O to 2 metal atoms", "what_changes": "the ligands, or the crystal's form", "about": "These values are gathered from the members' own records, and the series may have further members that aren't given here. A pair of members is compared in the methods that have both. The methods disagree on it if two put it in opposite orders, each by more than any stated margin, and it's otherwise too close to tell if one is within that margin. Signs are counted likewise. A percentage is null where the mean size is within the margin. Agreement between methods doesn't show that they're right.", "quantities": [{"quantity": "the static energy of sublimation, in kJ/mol", "methods_and_checks": ["Plane-wave PAW DFT in VASP 6.6.1, at 520 eV, without spin–orbit coupling. rev-vdW-DF2 relaxed the crystal, with its cell and in its starting symmetry unless a mode at Γ proved clearly unstable, and the free molecule. r²SCAN-D4, r²SCAN+rVV10 and, in all but the dearest crystals, PBE0-D4 are single points on those structures. The compound is taken to stay this crystal and to evaporate whole: melting, other crystal forms, the loss of a ligand and decomposition weren't calculated, so a value doesn't show that it can be sublimed. In a check against measurements, rev-vdW-DF2 met our marks for enthalpies and temperatures, but missed our mark for changes between like compounds. They're mostly halides, carbonyls, cyclopentadienyls and β-diketonates, with no amide or alkoxide. Some vibrations, single points and gases' shapes were redone after its first scores. On 69 measured crystals the enthalpy's mean error was 13% in rev-vdW-DF2, 13% in r²SCAN-D4, 19% in r²SCAN+rVV10 and 11% in PBE0-D4, with biases of +8%, +3%, +17% and +3%. Part of that is the measurements', as two of one compound differ by 13% on average, in the 39 that have several. In rev-vdW-DF2 the change between 92 like pairs was off by 14 kJ/mol (81% of its mean size), with the right sign in 40 of the 53 changes of 10 kJ/mol or more. On 29, the kelvins at which a measured pressure is reached were off by 8%, 12%, 8% and 12%, in that order of methods, and the pressures by a mean 1.0, 1.6, 1.0 and 1.7 powers of ten. For the 16 metal-organics, hypothetical packings included, log10 of the calculated pressure over the measured one averaged +1.2, +1.9, +0.1 and +2.4, and 9 M(acac)3's entropies of sublimation were 12 to 20% too high, which r²SCAN+rVV10's high enthalpies offset. Hypothetical packings were off by 24% in 25 enthalpies and 15% in 6 temperatures, in rev-vdW-DF2. The worst temperature, ZrBr4's, was off by -44%."], "members": [{"member": "Cu4(C3H5O2)4 (C3H5O2 is CCC(=O)[O-]) in P-1, COD 7016553", "note": "In the relaxed crystal Cu–Cu is over 4% from the measured length, so the spin, the functional or the measured structure may be wrong.", "rev-vdW-DF2": 172.7, "r²SCAN-D4": 194.6, "r²SCAN+rVV10": 212.6, "PBE0-D4": 185.2}, {"member": "Cu4(C3H5O2)3(O2CCF3) (C3H5O2 is CCC(=O)[O-]; O2CCF3 is FC(F)(F)C(=O)[O-]) in P-1, COD 7016554", "rev-vdW-DF2": 171.8, "r²SCAN-D4": 195.5, "r²SCAN+rVV10": 215.8, "PBE0-D4": 183.0}, {"member": "Cu4(O2CCF3)4 (O2CCF3 is FC(F)(F)C(=O)[O-]) in P2_1/c, COD 4321694", "rev-vdW-DF2": 134.2, "r²SCAN-D4": 167.2, "r²SCAN+rVV10": 190.3, "PBE0-D4": 145.0}, {"member": "Cu4(C3F5O2)4 (C3F5O2 is O=C([O-])C(F)(F)C(F)(F)F) in P-1, COD 7016555", "note": "In the relaxed crystal Cu to Cu (bridged, and perhaps no bond) and Cu–Cu is over 4% from the measured length, so the spin, the functional or the measured structure may be wrong. Free Cu4(C3F5O2)4 has 3 modes under 15 cm⁻¹ in size. Unless it's only a group's turning, such a mode swings too far in the harmonic model, and each may overstate the pressure two to four times.", "rev-vdW-DF2": 150.0, "r²SCAN-D4": 180.3, "r²SCAN+rVV10": 214.1, "PBE0-D4": 151.3}], "agreement": {"margin": 2.0, "all methods": {"on_each_member's_sign": {"agree": 4, "disagree": 0}, "on_each_pair's_order": {"agree": 3, "disagree": 1, "too_close_to_tell": 2}}, "r²SCAN-D4 against rev-vdW-DF2": {"on_each_member's_sign": {"agree": 4, "disagree": 0}, "on_each_pair's_order": {"agree": 5, "disagree": 0, "too_close_to_tell": 1}, "mean_difference": 27.2, "mean_absolute_difference_as_percent_of_the_mean_size": 17.3, "mean_absolute_difference_in_changes_between_members_as_percent_of_their_mean_size": 29.1}, "r²SCAN+rVV10 against rev-vdW-DF2": {"on_each_member's_sign": {"agree": 4, "disagree": 0}, "on_each_pair's_order": {"agree": 3, "disagree": 0, "too_close_to_tell": 3}, "mean_difference": 51.0, "mean_absolute_difference_as_percent_of_the_mean_size": 32.5, "mean_absolute_difference_in_changes_between_members_as_percent_of_their_mean_size": 61.7}, "PBE0-D4 against rev-vdW-DF2": {"on_each_member's_sign": {"agree": 4, "disagree": 0}, "on_each_pair's_order": {"agree": 5, "disagree": 0, "too_close_to_tell": 1}, "mean_difference": 8.95, "mean_absolute_difference_as_percent_of_the_mean_size": 5.7, "mean_absolute_difference_in_changes_between_members_as_percent_of_their_mean_size": 24.8}}}]}